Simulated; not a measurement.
{"formula": "AgCu2TaS4", "space_group": "P-42m", "property": "dielectric response", "method": {"name": "r²SCAN perturbation theory, at 0 K", "program": "dft", "known_error": "In our tests against measurements, in r²SCAN, electronic permittivities over 5, in transition metals' compounds, were typically 16% too high (12 crystals), and static ones under 20 in those compounds were 13% off (10, mostly measured at room temperature)."}, "notes": ["Our six compounds of Cu had electronic permittivities 15 to 38% too high.", "The indices and the reflectance, at normal incidence, hold well below the gap and above the vibrations, and the polarisability is by Clausius and Mossotti's relation. A single permittivity is a mean over directions, and the single index and the reflectance follow from the mean electronic permittivity. The principal indices are listed lowest first, and the birefringence is their spread.", "Tensors have x along a and y in the plane of a and b, and a Born tensor is that of the atom at its site's listed position, with a row for each direction of the field.", "The listed frequencies are harmonic, at Γ and transverse, with each degenerate set given once. Stability away from Γ wasn't calculated.", "The static permittivity is for a cell that keeps its shape, so it leaves out any part from a piezoelectric strain.", "The values leave out spin–orbit coupling.", "The remaining notes are on the crystal's structure and ground state.", "r²SCAN puts Cu's and Ag's filled d levels too high, so such a compound's gap is typically 0.6 to 1.1 eV too narrow, and can close."], "caution": "Some of these results are doubtful; see the notes after them.", "structure": {"cell": {"a": 5.536, "c": 5.982}, "sites": [["Ag", "1a", 0, 0, 0], ["Cu", "2f", 0.5, 0, 0.5], ["Ta", "1c", 0, 0, 0.5], ["S", "4n", 0.2467, 0.2467, 0.287]], "relaxed_in": "r²SCAN", "starting_structure": "a calculated one, made by putting other elements into a structure from the Materials Project or the Crystallography Open Database and relaxing it with the learned potential PET-OMat"}, "values": {"static_permittivity": 5.67, "electronic_permittivity": 5.31, "ionic_permittivity": 0.36, "refractive_index": 2.3, "principal_refractive_indices": [2.225, 2.342, 2.342], "birefringence": 0.117, "reflectance_below_the_gap": 0.156, "electronic_polarisability_Å3_per_formula_unit": 25.8, "static_permittivity_tensor": [[5.88, 0, 0], [0, 5.88, 0], [0, 0, 5.25]], "electronic_permittivity_tensor": [[5.49, 0, 0], [0, 5.49, 0], [0, 0, 4.95]], "born_charges_e": [{"site": "Ag", "mean": 0.56}, {"site": "Cu", "mean": 0.24, "tensor": [[-0.06, 0, 0], [0, 0.46, 0], [0, 0, 0.32]]}, {"site": "Ta", "mean": 2.16, "tensor": [[2.32, 0, 0], [0, 2.32, 0], [0, 0, 1.84]]}, {"site": "S", "mean": -0.8, "tensor": [[-0.82, -0.45, 0.46], [-0.45, -0.82, 0.46], [0.36, 0.36, -0.76]]}], "infrared_active_frequencies_cm-1": [55, 112, 121, 126, 177, 219, 245, 250, 400, 401], "permittivity_that_each_adds": [0.05, 0.0, 0.0, 0.01, 0.0, 0.0, 0.02, 0.03, 0.18, 0.06], "other_optical_frequencies_cm-1": [86, 235, 267, 275, 414], "highest_polar_longitudinal_frequency_cm-1": 410}, "ground_state": {"method": "r²SCAN", "program": "dft", "energy_above_hull_meV_per_atom": 0, "magnetic_order": "none"}, "notes_on_the_results": {"notes": ["The k-mesh may be coarse for the vibrations. It wasn't refined further, since a small error in their forces would change the static permittivity by under 4%.", "Of the 0.36 that the ions add to the mean permittivity, 0.18 comes from the vibration at 400 cm⁻¹ (kinetic energy 80% S and 18% Ta), 0.06 from that at 401 cm⁻¹ (82% S and 16% Ta) and 0.05 from that at 55 cm⁻¹ (70% Ag and 18% Cu). The polar vibrations' mean frequency, weighted by what each adds and taken over inverse squares, is 137 cm⁻¹.", "The lowest optical vibration's kinetic energy is 70% Ag and 18% Cu, and the highest one's 100% S."]}, "run_times": {"this_property": ["r²SCAN DFPT Γ-point phonons, permittivity and Born charges with their ground state (8 atoms, 5×5×5 k-mesh, further k-points of its own for the field's response): 25 s on 16 vCPUs (AMD EPYC)."]}}